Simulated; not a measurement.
{"formula": "TiV6Fe2", "space_group": "C2/m", "property": "magnetic ground state among collinear orders", "method": {"name": "r²SCAN", "program": "dft", "known_error": "On metals of V to Ni other than oxides and halides in our tests, it told rightly whether a magnet has a net moment or is an antiferromagnet in 82 of 96, made strong magnets' net moments 14% too large on average, and gave moments to 13 of 22 that have no magnetic order. Its competing phases and elements may have used any of our builds. Put on one zero, their energies agreed within 0.13 meV per atom in nine of ten, but about one magnetic run in fifty ended in another state."}, "notes": ["The moments are spins alone, and a site's is that within a sphere whose radius is about 0.4 of its atom's shortest bond.", "A label such as V1 counts that element's sites, in the structure's order.", "r²SCAN puts the magnetic metals Cr, Fe and Co too low in energy beside many of their compounds, so one that has been made can seem unstable, most of all where that element is among its competing phases.", "Plain r²SCAN's moments in the antiferromagnetic metals that we tested were about right where the measured ones are large, but 1 to 2 μB too high where those are about 2 μB or less. Plain r²SCAN also gives moments, small or large, to many metals that have no magnetic order."], "caution": "Some of these results are doubtful; see the notes after them.", "structure": {"cell": {"a": 9.46, "b": 2.954, "c": 8.875, "beta": 110.55}, "sites": [["Ti", "2a", 0, 0, 0], ["V", "4i", -0.0006, 0, 0.6692], ["V", "4i", 0.324, 0, 0.1152], ["V", "4i", 0.3311, 0, 0.4416], ["Fe", "4i", 0.333, 0, 0.7727]], "relaxed_in": "r²SCAN", "starting_structure": "a calculated one from the Alexandria database"}, "values": {"magnetic_order": "antiferromagnetic", "kind_of_order_is_decided_in_this_method": false, "net_moment_μB_per_formula_unit": 0.0, "site_moments_μB": {"V1": [0.59, -0.59], "V2": [0.34, -0.34], "V3": [0.58, -0.58], "Fe": [1.38, -1.38]}, "list_of_orders": [{"order": "the ground state's order (spins opposed in all of the Fe–V3 pairs at 2.48 Å, all of the V1–V3 pairs at 2.56 Å, all at 2.61 Å and all of the Fe–Fe pairs at 4.15 Å)", "energy_meV_per_magnetic_atom": -0.4}, {"order": "spins opposed in all of the Fe–V3 pairs at 2.48 Å, none of the V1–V3 pairs at 2.56 Å, none at 2.61 Å and none of the Fe–Fe pairs at 4.15 Å (0.4 μB on V)", "energy_meV_per_magnetic_atom": 0}, {"order": "spins opposed in all of the Fe–V3 pairs at 2.48 Å, all of the V1–V3 pairs at 2.56 Å, all at 2.61 Å and none of the Fe–Fe pairs at 4.15 Å", "energy_meV_per_magnetic_atom": 0.0}]}, "ground_state": {"method": "r²SCAN", "program": "dft", "energy_above_hull_meV_per_atom": 31}, "notes_on_the_results": {"notes": ["By their coarse meshes of k-points, the list's energies can be several meV off.", "The magnetic order is undecided, since the lowest states are too close to rank with confidence. One of them has a net moment of 0.8 μB per formula unit, and the values are for another. Spins are opposed in all of the Fe–V3 pairs at 2.48 Å and in all of the Fe–V1 pairs at 2.55 Å.", "This is the lowest state found from 64 collinear starts. The list's distances and energies, per magnetic atom, are from rougher runs with fewer k-points, on the structure relaxed from parallel spins. With the two compared states relaxed and with the full k-points, this state lies 0.6 meV per magnetic atom below the state that parallel spins led to. Some spins of a parallel start turned over by themselves, so there is no relaxed parallel state to compare with. The list leaves out further states, from +1.1 up. The atoms that count as magnetic here are 2/3 of the V and all of the Fe."]}}